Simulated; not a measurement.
{"formula": "RbSn2Cl5", "space_group": "I4/mcm", "property": "band gap under pressure", "method": {"name": "r²SCAN+rVV10, from cells of slightly less and more volume with the shape and atoms relaxed, at 0 K", "program": "dft", "known_error": "In our tests of r²SCAN on nine mostly stiff crystals without moments, the gap's dE/d ln V was on average 1.0 eV from the measured one and its dE/dP 7 meV per GPa, though a soft crystal's error per GPa can be many times that."}, "notes": ["The slopes leave out spin–orbit coupling, which can change them.", "The remaining notes are on the crystal's structure and ground state.", "The gap of a halide in r²SCAN+rVV10 is typically 25 to 35% too narrow, by our tests."], "caution": "Some of these results are doubtful; see the notes after them.", "values": {"gap_slope_with_pressure_meV_per_GPa": -87.7, "gap_slope_with_log_volume_eV": 1.46, "least_direct_gap_slope_with_log_volume_eV": 0.94, "hydrostatic_bulk_modulus_GPa": 16.6}, "structure": {"cell": {"a": 7.99, "c": 14.056}, "sites": [["Rb", "4a", 0, 0, 0.25], ["Sn", "8h", 0.1751, 0.6751, 0], ["Cl", "4c", 0, 0, 0], ["Cl", "16l", 0.1669, 0.6669, 0.3665]], "relaxed_in": "r²SCAN+rVV10", "starting_structure": "a calculated one from the Materials Cloud three-dimensional crystals database, as copied in the data set Massive Atomic Diversity"}, "ground_state": {"method": "r²SCAN+rVV10", "program": "dft", "energy_above_hull_meV_per_atom": 0, "band_gap_eV": 3.2, "band_gap_with_spin_orbit_eV": 3.15, "magnetic_order": "none"}, "notes_on_the_results": {"notes": ["With 2% less and more volume (steps of 0.02 in ln V), and the shape and atoms relaxed, the pressure changes by +0.36 and −0.31 GPa, which is a bulk modulus of 16.6 GPa. Each 1% of volume changes a by 0.24% and c by 0.53%.", "The r²SCAN+rVV10 gap changes by −30 meV when squeezed and by +28 meV when stretched, so dE/d ln V is 1.46 eV and dE/dP is −87.7 meV per GPa.", "The least direct gap changes by −19 meV when squeezed and by +19 meV when stretched, so its dE/d ln V is 0.94 eV and its dE/dP is −56.4 meV per GPa.", "A slope of under 1 eV in the volume is within the method's error, so even its sign is unsure."]}, "run_times": {"this_property": ["r²SCAN+rVV10 relaxation in a fixed cell, 7 runs (16 atoms, 5×5×5 k-mesh): from 9 s (1 step) to 21 s (4 steps) on 16 vCPUs (AMD EPYC), summing to 1.8 min.", "r²SCAN+rVV10 single point with band energies, 3 runs (16 atoms, 3×3×3 k-mesh, bands at 34 k-points): 8 to 10 s each on 16 vCPUs (AMD EPYC), summing to 27 s.", "Together these used 36 vCPU-minutes."]}}